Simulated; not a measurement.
{"formula": "YbZnGaAl2", "space_group": "I4mm", "property": "plasma frequency and Fermi velocity", "method": {"name": "r²SCAN", "program": "The DFT code and BoltzTraP2 26.3.1", "known_error": "In our tests on 28 metals, its plasma frequencies missed the measured ones by 13% in the median and were mostly too high, most of all in the magnets Fe and FeSn, at 1.7 and 2.6 times the measured."}, "notes": ["BoltzTraP2 interpolated the bands from 187 irreducible k-points. The sums over the Fermi surface are at 300 K, without spin–orbit coupling. The plasma frequency is Drude's, unscreened. All electrons are taken to have one mean free path λ, which isn't calculated. Correlations that make electrons heavier are left out.", "The remaining notes are on the crystal's structure and ground state.", "r²SCAN binds trivalent Yb too weakly, by about 0.6 eV for each Yb atom beyond its usual error, and divalent YbCl₂ by 0.4, in our tests against measurement. It also puts Yb's filled 4f levels too high, which narrows the gap of a compound of divalent Yb or closes it."], "caution": "The crystal's structure or ground state is in some doubt; see the notes after the results.", "structure": {"cell": {"a": 4.092, "c": 11.09}, "sites": [["Yb", "2a", 0, 0, 0], ["Zn", "2a", 0, 0, 0.3873], ["Ga", "2a", 0, 0, 0.6044], ["Al", "4b", 0, 0.5, 0.25]], "relaxed_in": "r²SCAN", "starting_structure": "a calculated one from the Open Quantum Materials Database"}, "values": {"plasma_frequency_eV": 3.88, "rms_fermi_velocity_1e5_m_per_s": 5.6, "resistivity_times_mean_free_path_1e-16_ohm_m2": 19.9, "lowest_plasma_frequency_eV": 2.42, "highest_plasma_frequency_eV": 4.44, "resistivity_times_mean_free_path_along_best_axis_1e-16_ohm_m2": 15.7, "resistivity_times_mean_free_path_along_worst_axis_1e-16_ohm_m2": 42.9}, "ground_state": {"method": "r²SCAN", "program": "dft", "energy_above_hull_meV_per_atom": 0, "magnetic_order": "none"}, "notes_on_the_results": {"notes": ["The plasma frequency is 4.44 eV in the ab plane and 2.42 along c, with a root mean square of 3.88. On their own k-mesh, these sums have 0.34 states per eV and atom at the Fermi level.", "The resistivity times λ is 15.7 × 10⁻¹⁶ Ω m² in the ab plane and 42.9 along c, with a harmonic mean of 19.9.", "The remaining notes are on the crystal's structure and ground state.", "Spin–orbit coupling takes the ground state's density of states at the Fermi level from 0.35 to 0.99 per eV per atom. So large a change may come from a sharp peak, and is then unreliable."]}, "run_times": {"this_property": ["r²SCAN single point with band energies, 3 runs (5 atoms, 512 k-points): from 6 s (bands at 89 k-points) to 13 s (bands at 320 k-points) on 4 vCPUs (AMD EPYC), summing to 27 s.", "BoltzTraP2, band interpolation and Boltzmann transport, 2 runs (5 atoms, 10 bands): 22 s (89 irreducible k-points) and 24 s (187 irreducible k-points) on 4 vCPUs (AMD EPYC).", "Together these used 4.9 vCPU-minutes."]}}